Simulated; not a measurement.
{"property": "binding energies and charge levels of a defect pair", "host": "wurtzite AlN", "formula": "AlN", "space_group": "P6_3mc", "defect": "C on a site of N next to Ge on a site of Al", "symbol": "C_N–Ge_Al", "method": "The defects' values and the gaps are calculated by DFT, and not measured. The main ones are the hybrid HSE06's, with PBE0's and r²SCAN's beside them where those were obtained. The program is the DFT code, a plane-wave PAW code, at 420 eV, with one mean-value k-point in each supercell. In every functional the cell is held at r²SCAN's lattice, and the host's sites and the distances between them are r²SCAN's. At each charge r²SCAN relaxed many starts in the small cell (sites, bonds made or broken, spins and random moves), and the best of those in the main cell. HSE06 then relaxed the best few at the charges that might be stable, with further starts where a carrier might settle on one atom. PBE0, whose gap is wider, relaxed HSE06's lowest states again. Charged cells have Kumagai and Oba's correction (Phys. Rev. B 89, 195205), by our own code, with the static permittivity. Band edges are the perfect crystal's in the same functional, a hybrid's from a coarse mesh plus r²SCAN's change to a fine one, and they aren't shifted to the measured gap. As a check of the size, r²SCAN's lowest structures were relaxed again in the large cell. There is no spin–orbit coupling, dispersion term or vibrational energy. Each run's spin is collinear and fixed. Open shells with no net spin were tried only on dangling bonds in a covalent crystal, or where some moments had turned over by themselves. Holes on separate anions were mostly tried only with parallel spins, so their net spin is undecided.", "known_error": "Against 60 measured levels of pairs, most of them in Si and none a deep one in an oxide, this method's HSE06 missed by 0.09 eV on average and by at most 0.42, so close levels or spins may be in the wrong order, and 14 of the 60 came out metastable or at or beyond a band's edge. Against 18 measured binding energies HSE06 missed by 0.21 eV on average and by at most 0.74, nearly always binding too strongly. Other functionals' values weren't checked against measurements. Levels in wide-gap oxides and nitrides are probably less sure, since they move with the share of exact exchange. The large cell moved about 95% of r²SCAN's levels and bindings by 0.09 eV or less, though it tends to move a layered host's further. Searching 61 defects again, with three times the random moves, found a lower state in HSE06 for 5 of them, by 0.2 to 0.5 eV, and at 7 of 183 stable charges.", "definitions": "The two parts are nearest neighbours of their kinds of site, and an interstitial lies beside its partner or on an atom beside it. A binding energy is the separate parts' energy less the pair's, so it's positive where they attract. At a fixed charge the parts share it in the cheapest way that their counted states allow, which may leave a hole (h⁺) or an electron (e⁻) to the crystal. At a given Fermi level each has its own stable charge, and electrons come and go at that level. A neutral defect is the lowest of its neutral state and its charged ones with their carriers given to the crystal, at the band's edge or self-trapped. Each charge has the lowest sites, shape and spin that were found for it, so a level may join states on unlike sites. Levels are thermodynamic. Stable charges, structures and unlabelled values are HSE06's. A level at or just beyond an edge is of a localised state, and may lie inside the real gap, above all where HSE06's is too narrow. Another functional's values are for the same charges, from its own valence band, and may lie outside its own gap. They're left out where no such state was obtained in it, or its lowest isn't counted. A state isn't counted if a carrier has over 30% of its weight spread on the far half of the atoms, so shallow, hydrogen-like levels are missing, and such a donor or acceptor shows as charged across the gap. Nor is one in which the host breaks down at an extreme charge, by joining its anions with more holes than the parts bring or by further atoms leaving their sites, though most that have a milder charge's shape do count, as do most pairs with v_O at +2. Such states weren't searched in full. A state's energy is its cell's less the perfect cell's, with its electrons exchanged at the valence band's top and no reservoir for its atoms. Its nearest atoms are in Å from its middle. An atom's moment is the spin in its share of the cell, which can be a neighbour's dangling bond's. A small v is a vacancy.", "notes_with_values_in_HSE06_unless_they_name_another_method": ["Some of these results are doubtful; see the notes after them."], "band_gap_eV": {"HSE06": 5.6, "PBE0": 6.32, "r2SCAN": 4.88}, "binding_energies": {"at_fixed_charge": [{"reaction": "C_N(0) + Ge_Al(+1) → C_N–Ge_Al(+1)", "binding_eV": {"HSE06": 0.65, "PBE0": 0.65, "r2SCAN": 0.69, "r2SCAN_in_the_large_cell": 0.69}}, {"reaction": "C_N(-1) + Ge_Al(+1) → C_N–Ge_Al(0)", "binding_eV": {"HSE06": 1.44, "PBE0": 1.44, "r2SCAN": 1.47, "r2SCAN_in_the_large_cell": 1.46}}, {"reaction": "C_N(-1) + Ge_Al(-1) → C_N–Ge_Al(-2)", "binding_eV": {"HSE06": 0.16, "PBE0": 0.16, "r2SCAN": 0.16, "r2SCAN_in_the_large_cell": 0.16}}], "by_fermi_level_in_HSE06": [{"fermi_level": "the valence band's top", "reaction": "C_N(+5) + Ge_Al(+1) + 5 e⁻ → C_N–Ge_Al(+1)", "binding_eV": {"HSE06": -0.96}}, {"fermi_level": "mid-gap", "reaction": "C_N(-1) + Ge_Al(+1) → C_N–Ge_Al(0)", "binding_eV": {"HSE06": 1.44}}, {"fermi_level": "the conduction band's bottom", "reaction": "C_N(-1) + Ge_Al(-1) → C_N–Ge_Al(-2)", "binding_eV": {"HSE06": 0.16}}], "between_neutral_defects_in_HSE06": {"binding_eV": {"HSE06": 5.0}, "with_their_carriers_in_the_crystal": []}, "further_apart_in_r2SCAN": {"charge": 0, "about": "Some pairings beyond nearest neighbours, on the nearest pair's kinds of site, each relaxed once at its spin, with no search. A negative energy means that it's bound more strongly.", "pairings": [{"sites_apart_Å": 3.08, "energy_above_the_nearest_pair_eV": {"r2SCAN": 0.97}}, {"sites_apart_Å": 3.64, "energy_above_the_nearest_pair_eV": {"r2SCAN": 0.99}}, {"sites_apart_Å": 4.37, "energy_above_the_nearest_pair_eV": {"r2SCAN": 1.03}}, {"sites_apart_Å": 4.37, "energy_above_the_nearest_pair_eV": {"r2SCAN": 1.04}}]}}, "stable_charges_in_HSE06": [1, 0, -2], "charge_transition_levels": [{"transition": "(+1/0)", "above_valence_band_eV": {"HSE06": 0.9, "PBE0": 1.26, "r2SCAN": 0.45, "r2SCAN_in_the_large_cell": 0.45}, "below_conduction_band_in_HSE06_eV": 4.7}, {"transition": "(0/-2)", "above_valence_band_eV": {"HSE06": 5.41, "PBE0": 5.79, "r2SCAN": 4.81, "r2SCAN_in_the_large_cell": 4.81}, "below_conduction_band_in_HSE06_eV": 0.19}], "levels_of_metastable_charges_between": [{"transition": "(-1/-2)", "above_valence_band_eV": {"HSE06": 5.02, "r2SCAN": 4.49}, "below_conduction_band_in_HSE06_eV": 0.58}], "parts_alone": {"C_N": {"stable_charges_in_HSE06": [5, 4, 1, 0, -1], "charge_transition_levels": [{"transition": "(+5/+4)", "above_valence_band_eV": {"HSE06": 0.11, "PBE0": 0.48, "r2SCAN": -0.63, "r2SCAN_in_the_large_cell": -0.66}, "below_conduction_band_in_HSE06_eV": 5.49}, {"transition": "(+4/+1)", "above_valence_band_eV": {"HSE06": 0.26, "PBE0": 0.64, "r2SCAN": -0.43, "r2SCAN_in_the_large_cell": -0.46}, "below_conduction_band_in_HSE06_eV": 5.33}, {"transition": "(+1/0)", "above_valence_band_eV": {"HSE06": 0.71, "PBE0": 1.08, "r2SCAN": 0.24, "r2SCAN_in_the_large_cell": 0.24}, "below_conduction_band_in_HSE06_eV": 4.89}, {"transition": "(0/-1)", "above_valence_band_eV": {"HSE06": 1.69, "PBE0": 2.06, "r2SCAN": 1.22, "r2SCAN_in_the_large_cell": 1.22}, "below_conduction_band_in_HSE06_eV": 3.91}], "levels_of_metastable_charges_between": [{"transition": "(+4/+3)", "above_valence_band_eV": {"HSE06": 0.43, "PBE0": 0.81, "r2SCAN": -0.13, "r2SCAN_in_the_large_cell": -0.15}, "below_conduction_band_in_HSE06_eV": 5.16}, {"transition": "(+3/+2)", "above_valence_band_eV": {"HSE06": 0.47, "PBE0": 0.85, "r2SCAN": -0.67, "r2SCAN_in_the_large_cell": -0.75}, "below_conduction_band_in_HSE06_eV": 5.12}]}, "Ge_Al": {"stable_charges_in_HSE06": [1, -1], "charge_transition_levels": [{"transition": "(+1/-1)", "above_valence_band_eV": {"HSE06": 4.77, "PBE0": 5.15, "r2SCAN": 4.16, "r2SCAN_in_the_large_cell": 4.16}, "below_conduction_band_in_HSE06_eV": 0.83}], "levels_of_metastable_charges_between": [{"transition": "(+1/0)", "above_valence_band_eV": {"HSE06": 5.24, "PBE0": 5.63, "r2SCAN": 4.56, "r2SCAN_in_the_large_cell": 4.56}, "below_conduction_band_in_HSE06_eV": 0.36}, {"transition": "(0/-1)", "above_valence_band_eV": {"HSE06": 4.3, "PBE0": 4.67, "r2SCAN": 3.76, "r2SCAN_in_the_large_cell": 3.75}, "below_conduction_band_in_HSE06_eV": 1.3}]}}, "states": [{"method": "HSE06", "charge": 6, "stable_for_fermi_levels_eV": null, "net_spin_μB": 0, "structure": "One C lies between the sites, with 2 N at 1.22 to 1.23 Å, 1 Al at 2.30 Å and 1 Ge at 2.33 Å. One Ge lies between the sites, with 3 N at 1.87 to 2.29 Å, 1 C at 2.33 Å and 1 Al at 2.59 Å. A 4-fold site of N is empty, 2.70 Å from the C and 1.37 Å from the Ge. A 4-fold site of Al is empty, 1.16 Å from the C and 1.19 Å from the Ge. The two empty sites are 1.89 Å apart. Those two atoms are 2.33 Å apart. Of the host's other atoms, these have drawn together: Al–N from 3.08 to 2.17 Å, Al–Al from 3.07 to 2.56 Å, Al–Al from 3.07 to 2.57 Å, Al–N from 3.08 to 2.14 Å and Al–N from 3.08 to 2.04 Å. Of the host's other atoms, these have drawn apart: Al–N from 1.90 to 3.12 Å and Al–N from 1.90 to 2.85 Å.", "energy_eV": {"HSE06": -3619.789}, "of_which_Kumagai_Oba_correction_eV": 6.79}, {"method": "HSE06", "charge": 5, "stable_for_fermi_levels_eV": null, "net_spin_μB": 1, "structure": "One C lies 0.80 Å from a 4-fold site of Al, with 2 N at 1.31 to 1.33 Å and 1 Ge at 1.98 Å. One Ge lies between the sites, with 2 N at 1.88 to 1.92 Å, 1 C at 1.98 Å and 1 Al at 2.61 Å. A 4-fold site of N is empty, 2.35 Å from the C and 1.33 Å from the Ge. Those two atoms are 1.98 Å apart. Of the host's other atoms, these have drawn together: Al–N from 3.08 to 2.22 Å and Al–N from 3.08 to 2.06 Å. Of the host's other atoms, these have drawn apart: Al–N from 1.90 to 2.99 Å. Its largest moments, in μB, are 0.21 on C, 0.18 on Ge and 0.17 on N.", "energy_eV": {"HSE06": -3619.931}, "of_which_Kumagai_Oba_correction_eV": 4.848}, {"method": "HSE06", "charge": 4, "stable_for_fermi_levels_eV": null, "net_spin_μB": 0, "structure": "One C lies 0.74 Å from a 4-fold site of Al, with 2 N at 1.36 to 1.37 Å and 1 Ge at 1.88 Å. One Ge lies between the sites, with 1 C at 1.88 Å, 2 N at 1.93 to 1.95 Å and 2 Al at 2.53 to 2.64 Å. A 4-fold site of N is empty, 2.30 Å from the C and 1.25 Å from the Ge. Those two atoms are 1.88 Å apart. Of the host's other atoms, these have drawn together: Al–N from 3.08 to 2.27 Å and Al–N from 3.08 to 2.10 Å. Of the host's other atoms, these have drawn apart: Al–N from 1.90 to 2.99 Å.", "energy_eV": {"HSE06": -3620.491}, "of_which_Kumagai_Oba_correction_eV": 3.172}, {"method": "HSE06", "charge": 3, "stable_for_fermi_levels_eV": null, "net_spin_μB": 1, "structure": "One C lies 0.69 Å from a 4-fold site of N, with 1 N at 1.55 Å, 1 Ge at 1.90 Å and 1 Al at 2.14 Å. One Ge lies on a 4-fold site of Al, with 3 N at 1.84 to 1.87 Å and 1 C at 1.90 Å. Those two atoms are 1.90 Å apart. Of the host's other atoms, these have drawn together: Al–N from 3.08 to 2.21 Å. Of the host's other atoms, these have drawn apart: Al–N from 1.90 to 3.38 Å. Its largest moments, in μB, are 0.62 on C.", "energy_eV": {"HSE06": -3620.053}, "of_which_Kumagai_Oba_correction_eV": 1.806}, {"method": "HSE06", "charge": 2, "stable_for_fermi_levels_eV": null, "net_spin_μB": 2, "structure": "One C lies on a 4-fold site of N, with 1 Ge at 1.92 Å and 3 Al at 2.10 to 2.17 Å. One Ge lies on a 4-fold site of Al, with 3 N at 1.86 to 1.87 Å and 1 C at 1.92 Å. Those two atoms are 1.92 Å apart. Its largest moments, in μB, are 1.23 on C.", "energy_eV": {"HSE06": -3620.49}, "of_which_Kumagai_Oba_correction_eV": 0.912}, {"method": "HSE06", "charge": 1, "stable_for_fermi_levels_eV": [0.0, 0.9], "net_spin_μB": 1, "structure": "One C lies on a 4-fold site of N, with 1 Ge at 1.89 Å and 3 Al at 1.97 to 2.10 Å. One Ge lies on a 4-fold site of Al, with 3 N at 1.88 Å and 1 C at 1.89 Å. Those two atoms are 1.89 Å apart. Its largest moments, in μB, are 0.61 on C.", "energy_eV": {"HSE06": -3620.519}, "of_which_Kumagai_Oba_correction_eV": 0.259, "nearest_atoms": ["C 0.78 -0.45 -0.27", "Ge -0.78 0.45 0.27", "N -2.31 -0.45 -0.34", "N -0.77 2.23 -0.33", "N -0.77 0.44 2.16", "Al 0.80 -2.36 0.24", "Al 2.44 0.49 0.23", "Al 0.85 -0.49 -2.37"]}, {"method": "HSE06", "charge": 0, "stable_for_fermi_levels_eV": [0.9, 5.41], "net_spin_μB": 0, "structure": "One C lies on a 4-fold site of N, with 1 Ge at 1.85 Å and 3 Al at 1.92 to 1.94 Å. One Ge lies on a 4-fold site of Al, with 1 C at 1.85 Å and 3 N at 1.90 to 1.91 Å. Those two atoms are 1.85 Å apart.", "energy_eV": {"HSE06": -3619.624}, "of_which_Kumagai_Oba_correction_eV": 0, "nearest_atoms": ["C -0.76 -0.44 -0.29", "Ge 0.76 0.44 0.29", "N 2.35 -0.42 -0.30", "N 0.81 2.25 -0.30", "N 0.81 0.47 2.20", "Al -2.35 0.47 0.30", "Al -0.77 -2.27 0.30", "Al -0.77 -0.45 -2.23"]}, {"method": "HSE06", "charge": -1, "stable_for_fermi_levels_eV": null, "net_spin_μB": 1, "structure": "One C lies on a 4-fold site of N, with 1 Ge at 1.91 Å and 3 Al at 1.93 to 1.95 Å. One Ge lies on a 4-fold site of Al, with 1 C at 1.91 Å and 3 N at 2.02 to 2.05 Å. Those two atoms are 1.91 Å apart. Its largest moments, in μB, are 0.29 on Ge, 0.15 on N, 0.15 on N and 0.13 on N.", "energy_eV": {"HSE06": -3613.827}, "of_which_Kumagai_Oba_correction_eV": 0.139}, {"method": "HSE06", "charge": -2, "stable_for_fermi_levels_eV": [5.41, 5.6], "net_spin_μB": 0, "structure": "One C lies on a 4-fold site of N, with 3 Al at 1.92 to 1.94 Å and 1 Ge at 1.95 Å. One Ge lies on a 4-fold site of Al, with 1 C at 1.95 Å and 2 N at 2.04 Å. Those two atoms are 1.95 Å apart. Of the host's other atoms, these have drawn together: N–Al from 3.08 to 1.99 Å.", "energy_eV": {"HSE06": -3608.805}, "of_which_Kumagai_Oba_correction_eV": 0.642, "nearest_atoms": ["C -0.81 -0.46 -0.31", "Ge 0.81 0.46 0.31", "Al -0.89 -2.29 0.26", "Al -2.44 0.38 0.26", "Al -0.89 -0.50 -2.24", "N 0.61 2.31 -0.52", "N 2.32 -0.63 -0.54", "N 0.54 0.34 2.98"]}, {"method": "HSE06", "charge": -3, "stable_for_fermi_levels_eV": null, "net_spin_μB": 1, "structure": "One C lies on a 4-fold site of N, with 3 Al at 1.91 to 1.92 Å and 1 Ge at 1.96 Å. One Ge lies 0.40 Å from a 4-fold site of Al, with 1 C at 1.96 Å, 3 N at 2.05 to 2.59 Å and 1 Al at 2.64 Å. Those two atoms are 1.96 Å apart. Of the host's other atoms, these have drawn together: N–Al from 3.08 to 1.98 Å. Its largest moments, in μB, are 0.36 on Ge and 0.11 on N.", "energy_eV": {"HSE06": -3602.33}, "of_which_Kumagai_Oba_correction_eV": 1.525}], "search": {"charges_tried": [-4, -3, -2, -1, 0, 1, 2, 3, 4, 5, 6], "r2SCAN_relaxations_in_the_small_cell": 558, "r2SCAN_relaxations_in_the_main_cell": 67, "HSE06_relaxations": 25}, "host_crystal": {"lattice": "relaxed in r²SCAN", "primitive_cell_Å": ["3.1066 0.0000 0.0000", "-1.5533 2.6904 0.0000", "0.0000 0.0000 4.9785"], "atoms_Å": ["Al 0.0000 1.7936 0.0010", "Al 1.5533 0.8968 2.4902", "N 0.0000 1.7936 1.9008", "N 1.5533 0.8968 4.3900"], "static_permittivity_in_r2SCAN_xx_yy_zz": [7.7, 7.7, 9.1], "supercells": {"small": {"atoms": 72, "nearest_image_Å": 9.6}, "main": {"atoms": 160, "nearest_image_Å": 12.4, "matrix": [[-4, 0, 0], [1, -2, 2], [2, 5, 0]], "k_point": [0.188, 0.145, 0.25]}, "large": {"atoms": 320, "nearest_image_Å": 15.9}}}, "notes_on_the_results": {"notes_with_values_in_HSE06_unless_they_name_another_method": ["C_N(+5) has a charge correction of 4.5 eV, so its energy is less sure.", "C_N(+5) fits a point charge poorly, so its correction may be off by 0.3 eV, by a rough estimate.", "C_N(+4) has a charge correction of 2.9 eV, so its energy is less sure.", "C_N(+4) fits a point charge poorly, so its correction may be off by 0.2 eV, by a rough estimate."]}, "run_times": ["search of many r²SCAN relaxations, four at a time, in the small cell, 15 runs (72 atoms): 322 to 1,130 s each on 16 vCPUs (AMD EPYC).", "r²SCAN relaxation, in the main cell, 74 runs: 26 to 200 s each on 8 vCPUs (AMD EPYC, Intel Xeon).", "HSE06 band edges, in the primitive cell (4 atoms): 8 s on 32 vCPUs (AMD EPYC).", "r²SCAN band edges, in the primitive cell, 2 runs (4 atoms): 6 to 10 s each on 32 vCPUs (AMD EPYC).", "HSE06 relaxation, in the main cell, 26 runs: 5 to 14 s each on one H100.", "r²SCAN relaxation, in the large cell: 29 s on 32 vCPUs (AMD EPYC).", "r²SCAN relaxation, in the large cell, 5 runs: 5 to 7 s each on one H100.", "PBE0 relaxation, in the main cell, 6 runs: 4 to 9 s each on one H100.", "PBE0 band edges, in the primitive cell (4 atoms): 9 s on 32 vCPUs (AMD EPYC)."]}